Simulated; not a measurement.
{"formula": "Au14SnAs", "space_group": "Amm2", "property": "plasma frequency and Fermi velocity", "method": {"name": "r²SCAN", "program": "The DFT code and BoltzTraP2 26.3.1", "known_error": "In our tests on 28 metals, its plasma frequencies missed the measured ones by 13% in the median and were mostly too high, most of all in the magnets Fe and FeSn, at 1.7 and 2.6 times the measured."}, "notes": ["BoltzTraP2 interpolated the bands from 6118 irreducible k-points. The sums over the Fermi surface are at 300 K, without spin–orbit coupling. The plasma frequency is Drude's, unscreened. All electrons are taken to have one mean free path λ, which isn't calculated. Correlations that make electrons heavier are left out."], "structure": {"cell": {"a": 9.607, "b": 5.889, "c": 10.174}, "sites": [["Au", "2a", 0, 0, 0.0001], ["Au", "2a", 0, 0, 0.5009], ["Au", "4c", 0.2482, 0, 0.1661], ["Au", "4c", 0.2497, 0, 0.6671], ["Au", "4d", 0, 0.2498, 0.7495], ["Au", "4e", 0.5, 0.2523, 0.5808], ["Au", "8f", 0.246, 0.2494, 0.9171], ["Sn", "2b", 0.5, 0, 0.3331], ["As", "2b", 0.5, 0, 0.8245]], "relaxed_in": "r²SCAN", "starting_structure": "a calculated one from the Alexandria database"}, "values": {"plasma_frequency_eV": 4.97, "rms_fermi_velocity_1e5_m_per_s": 7.65, "resistivity_times_mean_free_path_1e-16_ohm_m2": 16.4, "lowest_plasma_frequency_eV": 4.53, "highest_plasma_frequency_eV": 5.21, "resistivity_times_mean_free_path_along_best_axis_1e-16_ohm_m2": 14.9, "resistivity_times_mean_free_path_along_worst_axis_1e-16_ohm_m2": 19.4}, "ground_state": {"method": "r²SCAN", "program": "dft", "energy_above_hull_meV_per_atom": 84, "magnetic_order": "none"}, "notes_on_the_results": {"notes": ["The plasma frequency is 5.21 eV along a, 5.14 along b and 4.53 along c, with a root mean square of 4.97. On their own k-mesh, these sums have 0.29 states per eV and atom at the Fermi level.", "The resistivity times λ is 14.9 × 10⁻¹⁶ Ω m² along b, 15.6 along a and 19.4 along c, with a harmonic mean of 16.4."]}, "run_times": {"this_property": ["r²SCAN single point with band energies, 24 runs (16 atoms, 180 k-points): from 24 s (bands at 144 k-points) to 4.9 min (bands at 572 k-points) on 16 vCPUs, summing to 62 min.", "BoltzTraP2, band interpolation and Boltzmann transport, 5 runs (16 atoms): from 5 s (6 bands, 55 irreducible k-points) to 34 s (7 bands, 2,288 irreducible k-points) on 4 vCPUs, summing to 64 s.", "BoltzTraP2, band interpolation and Boltzmann transport (16 atoms, 7 bands, 6,118 irreducible k-points): 1.9 min on 32 vCPUs (AMD EPYC).", "Together these used 18 vCPU-hours."]}}